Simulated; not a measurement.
{"formula": "Sc4C2Sb", "space_group": "Cmcm", "property": "plasma frequency and Fermi velocity", "method": {"name": "r²SCAN", "program": "The DFT code and BoltzTraP2 26.3.1", "known_error": "In our tests on 28 metals, its plasma frequencies missed the measured ones by 13% in the median and were mostly too high, most of all in the magnets Fe and FeSn, at 1.7 and 2.6 times the measured."}, "notes": ["BoltzTraP2 interpolated the bands from 1368 irreducible k-points. The sums over the Fermi surface are at 300 K, without spin–orbit coupling. The plasma frequency is Drude's, unscreened. All electrons are taken to have one mean free path λ, which isn't calculated. Correlations that make electrons heavier are left out.", "These are the figures of the magnetic order that is given, and can change much with that order.", "The remaining notes are on the crystal's structure and ground state.", "r²SCAN can give a metal moments that are too large, or that the real one lacks, and can choose the wrong order."], "caution": "Some of these results are doubtful; see the notes after them.", "structure": {"cell": {"a": 3.507, "b": 11.481, "c": 11.977}, "sites": [["Sc", "4a", 0, 0, 0], ["Sc", "4c", 0, 0.411, 0.25], ["Sc", "8f", 0, 0.2576, 0.5997], ["C", "8f", 0, 0.365, 0.0583], ["Sb", "4c", 0, 0.1097, 0.25]], "relaxed_in": "r²SCAN", "starting_structure": "a calculated one from the Alexandria database"}, "values": {"plasma_frequency_eV": 2.04, "rms_fermi_velocity_1e5_m_per_s": 2.88, "resistivity_times_mean_free_path_1e-16_ohm_m2": 42.8, "lowest_plasma_frequency_eV": 0.84, "highest_plasma_frequency_eV": 3.31, "resistivity_times_mean_free_path_along_best_axis_1e-16_ohm_m2": 18.5, "resistivity_times_mean_free_path_along_worst_axis_1e-16_ohm_m2": 143}, "ground_state": {"method": "r²SCAN", "program": "dft", "energy_above_hull_meV_per_atom": 31, "magnetic_order": "antiferromagnetic"}, "notes_on_the_results": {"notes": ["The plasma frequency is 3.31 eV along a, 0.91 along c and 0.84 along b, with a root mean square of 2.04. On their own k-mesh, these sums have 0.33 states per eV and atom at the Fermi level.", "The resistivity times λ is 18.5 × 10⁻¹⁶ Ω m² along a, 110 along c and 143 along b, with a harmonic mean of 42.8.", "Its free electrons move almost only along one direction. Such a metal often opens a gap by a Peierls distortion, which needs a larger cell or less symmetry than the relaxation allows."]}, "run_times": {"this_property": ["r²SCAN single point with band energies, 12 runs (28 atoms, 240 k-points, spin-polarised): from 68 s (bands at 40 k-points) to 3.2 min (bands at 320 k-points) on 16 vCPUs (AMD EPYC), summing to 29 min.", "BoltzTraP2, band interpolation and Boltzmann transport, 5 runs (28 atoms): from 4 s (20 bands, 40 irreducible k-points) to 13 s (22 bands, 1,368 irreducible k-points) on 4 vCPUs (Intel Xeon), summing to 32 s.", "Together these used 7.8 vCPU-hours."]}}